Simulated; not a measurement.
{"formula": "SiC", "space_group": "P6_3mc", "property": "refractive index and optical absorption", "method": {"name": "r²SCAN by independent particles, moved to HSE06's gap, without excitons, local fields, phonons or spin–orbit coupling", "program": "dft", "known_error": "In our tests on 54 crystals with direct gaps over 1.2 eV, it missed the refractive index measured below the gap by 3% on average, while Abbe numbers were about a quarter too high, and absorption near the edge was often only half the measured."}, "notes": ["The onsets share the error of HSE06's gap. In our tests on 150 semiconductors to which it gave 1 to 4 eV, HSE06 missed the measured gap by 0.3 eV on average, and was up to about 1 eV too narrow in ionic ones.", "The remaining notes are on the crystal's structure and ground state.", "The gap in r²SCAN is typically 20 to 30% too narrow, by our tests."], "caution": "Some of these results are doubtful; see the notes after them.", "structure": {"cell": {"a": 3.079, "c": 15.106}, "sites": [["Si", "2a", 0, 0, 0], ["Si", "2b", "1/3", "2/3", 0.1668], ["Si", "2b", "1/3", "2/3", 0.8333], ["C", "2a", 0, 0, 0.3746], ["C", "2b", "1/3", "2/3", 0.0418], ["C", "2b", "1/3", "2/3", 0.7083]], "relaxed_in": "r²SCAN", "starting_structure": "a measured one from the Crystallography Open Database"}, "values": {"refractive_index_at_long_wavelengths": 2.5, "electronic_permittivity": 6.25, "refractive_index_at_589_nm": 2.57, "refractive_index_at_589_nm_by_polarisation": {"across c": 2.56, "along c": 2.6}, "birefringence_at_long_wavelengths": 0.034, "birefringence_at_589_nm": 0.041, "abbe_number": 31, "onset_of_direct_absorption_at_1_per_μm_eV": 4.63, "onset_above_band_gap_eV": 1.72, "onset_of_direct_absorption_at_10_per_μm_eV": 5.46, "direct_absorption_at_589_nm_per_μm": 0, "efficiency_of_an_ideal_solar_cell_0.5_μm_thick_by_direct_absorption_percent": 0.0}, "measured": ["The measured electronic permittivity is 6.7, along c, from refractive index data (quoted by Burin et al., arXiv:2410.06798, 2024).", "The measured electronic permittivity is 6.52, in the basal plane, from refractive index data (quoted by Burin et al., arXiv:2410.06798, 2024).", "The measured refractive index is about 2.585, for light polarised along c, extrapolated to long wavelengths from 467 to 691 nm, at 300 K (quoted by the Ioffe Institute's archive of semiconductors).", "The measured refractive index is about 2.555, for light polarised in the basal plane, extrapolated to long wavelengths from 467 to 691 nm, at 300 K (quoted by the Ioffe Institute's archive of semiconductors).", "The measured birefringence is 0.043, for yellow sodium light (quoted by Golightly, The Canadian Mineralogist, 1969).", "An index that is measured with visible or near-infrared light lies above its long-wavelength limit, and the more so the nearer the light is to the gap.", "Measured: electronic permittivity 6.7 (6H, 300 K).", "Measured: refractive index 2.6894 (6H, at 498 nm).", "Measured: refractive index 2.65 (6-layer polytype, at 589.3 nm, in the basal plane).", "Measured: refractive index 2.68 (6H, at 620 nm, along c, 293 K).", "Measured: refractive index 2.67 (α, 6H).", "Measured: refractive index 2.55 (6H, in the basal plane, 300 K, infrared).", "Measured: refractive index 2.655 (6H).", "Measured: refractive index 2.648 (6H, at 589.5 nm, in the basal plane, 300 K)."], "ground_state": {"method": "r²SCAN", "program": "dft", "energy_above_hull_meV_per_atom": 0, "magnetic_order": "none"}, "notes_on_the_results": {"notes": ["Every transition is moved up by 0.58 eV, which makes the least direct gap 4.12 eV, as in HSE06. The band gap in HSE06 is 2.91 eV, and without phonons nothing is absorbed between the two.", "The transition across r²SCAN's least direct gap, at M, is weak: its Kane energy 2|p|²/m is 0.02 eV, as a mean over polarisations (0.04 across c and 0.00 along c). The first transition at that point whose mean Kane energy is 1 eV or more lies 1.80 eV higher.", "Direct absorption that is under 1 per μm, but can still matter in a thick piece, begins at the least direct gap of 4.12 eV.", "The polarisations' onsets lie close together: their spread, from where one reaches 1 per μm to where all do, is 0.04 eV.", "Up to 11 eV, the mean ε₂, smoothed, has peaks of 18 at 8.1 eV and 15 at 9.4 eV.", "Sunlight (AM1.5G) offers 2.4 mA/cm² above the band gap of 2.91 eV, of which a film 500 nm thick on a mirror, with no reflection at its front, absorbs 0.0. With only the radiative loss of a perfect absorber with that gap, a film's efficiency would be 0.0%. That counts only direct absorption. With so indirect a gap a real film also absorbs with a phonon's help, as silicon does, and could be far more efficient.", "The remaining notes are on the crystal's structure and ground state.", "One structure of this formula that might lie lower, SiC (a second form in space group R3m, with 98 atoms in its primitive cell), went uncalculated, so the energy above the hull may be too low."]}, "run_times": {"this_property": ["HSE06 single point (12 atoms, 128 k-points): 20 s on 16 vCPUs (Intel Xeon).", "r²SCAN single point with independent-particle optics, 2 runs (12 atoms, 162 k-points): 10 s (1 k-point for the optics, 20 empty bands) and 3.6 min (31 empty bands) on 4 vCPUs (Intel Xeon).", "Together these used 21 vCPU-minutes."]}}